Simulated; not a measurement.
{"formula": "CaRh2P2", "space_group": "I4/mmm", "property": "Bader charges", "method": {"name": "r²SCAN, with Bader's analysis of the density", "program": "our DFT code", "known_error": "In our tests on over 100 crystals, our DFT code's and VASP's mean charges of an element differed by 0.01 e in the median, and by about 0.3 e at most, in perchlorates, where our DFT code's match a calculation with all the electrons."}, "notes": ["A Bader charge is not an oxidation state: in a salt it's usually smaller, and in an alloy it also counts how the atoms share the space.", "Our own script averages the atoms' charges, and gives any maximum of the density on a bond between two like atoms of a non-metal or metalloid to those atoms.", "Electrons between the atoms, as in an electride, count as an atom's unless the density has a maximum there.", "The remaining notes are on the crystal's structure and ground state.", "A real form can lie above another if it is made at high pressure or temperature. DFT can also misrank two forms, as r²SCAN puts rutile above anatase, and hcp Co above bcc."], "structure": {"cell": {"a": 4.009, "c": 9.684}, "sites": [["Ca", "2a", 0, 0, 0], ["Rh", "4d", 0, 0.5, 0.25], ["P", "4e", 0, 0, 0.3843]], "relaxed_in": "r²SCAN", "starting_structure": "a calculated one from the Materials Project"}, "values": {"mean_charges_e": {"Ca": 1.39, "Rh": -0.29, "P": -0.41}, "mean_basin_volumes_Å3": {"Ca": 12.1, "Rh": 16.7, "P": 16.2}}, "ground_state": {"method": "r²SCAN", "program": "our DFT code", "energy_above_hull_meV_per_atom": 32, "magnetic_order": "none"}, "notes_on_the_results": {"notes": ["The remaining notes are on the crystal's structure and ground state.", "The crystal lies 32 meV per atom above another structure of this formula, one built by analogy with a form of CaIr₂P₂, in space group P3_221."]}, "run_times": {"this_property": ["Our DFT code, r²SCAN single point with Bader charges (5 atoms, 1,125 k-points): 6 s on 4 vCPUs (AMD EPYC)."]}}